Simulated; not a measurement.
{"formula": "FeRhCu2", "space_group": "I-4m2", "property": "relaxed structure and formation energy", "method": {"name": "r²SCAN", "program": "dft", "known_error": "On magnetic metals in our tests, it missed measured formation enthalpies by 0.08 eV per atom and volumes by 2% on average. Its competing phases and elements may have used any of our builds. Put on one zero, their energies agreed within 0.13 meV per atom in nine of ten, but about one magnetic run in fifty ended in another state."}, "notes": ["A learned potential took the relaxation's first steps, and DFT finished it. No distortion of lower symmetry was looked for, except any that an order of spins or orbitals brings, so the crystal may be unstable against one.", "The hull is built from a list of measured and predicted phases of these elements, in the same method. Most of those were relaxed by a learned potential and then loosely by DFT, which in a few left the potential's cell as it was.", "In our tests the cohesive energies of 22 transition metals missed by 0.4 eV per atom on average, and a compound carries its elements' errors in proportion.", "The states at the Fermi level are averaged over about 0.1 eV.", "A label such as Cu1 counts that element's sites, in the structure's order.", "The formation energy is relative to ferromagnetic bcc Fe, fcc Rh and fcc Cu.", "Our list of phases has no other structure of this formula, so none was compared.", "r²SCAN puts the magnetic metals Cr, Fe and Co too low in energy beside many of their compounds, so one that has been made can seem unstable, most of all where that element is among its competing phases. In our tests, the formation energies of CoSb, Co₂P, Zr₂Co, HfCo₂, FeGe, FeSi and Cr₃Si lay about 0.1 to 0.2 eV per atom above measured ones, but those of Pt's alloys with Cr or Fe (CrPt₃, FePt, FePt₃ and Fe₃Pt) lay about as far below.", "r²SCAN can give a metal moments that are too large, or that the real one lacks, and can choose the wrong order."], "structure": {"cell": {"a": 3.737, "c": 7.09}, "sites": [["Fe", "2a", 0, 0, 0], ["Rh", "2c", 0, 0.5, 0.25], ["Cu", "2b", 0, 0, 0.5], ["Cu", "2d", 0, 0.5, 0.75]], "relaxed_in": "r²SCAN", "before_relaxation": {"source": "a calculated one from the Alexandria database", "space_group": "I-4m2", "cell": {"a": 3.742, "c": 7.258}, "sites": [["Fe", "2a", 0, 0, 0], ["Rh", "2c", 0, 0.5, 0.25], ["Cu", "2b", 0, 0, 0.5], ["Cu", "2d", 0, 0.5, 0.75]]}}, "values": {"formation_energy_eV_per_atom": -0.03, "energy_above_hull_meV_per_atom": 89, "cohesive_energy_eV_per_atom": 4.5, "band_gap_eV": 0.0, "states_at_fermi_level_per_eV_per_atom": 0.49, "unenhanced_sommerfeld_coefficient_mJ_per_K2_per_mol_of_atoms": 1.15, "density_g_per_cm3": 9.59, "volume_Å3_per_atom": 12.37, "magnetic_order": "ferromagnetic", "kind_of_order_is_decided_in_this_method": true, "net_moment_μB_per_formula_unit": 3.93, "dimensions_of_bonding": 3, "is_polar": false, "nearest_neighbours_Å": {"Fe–Cu": 2.58, "Fe–Rh": 2.58, "Rh–Cu": 2.58}, "neighbours": {"Fe": "4 Rh at 2.58 Å and 8 Cu (4 at 2.58 and 4 at 2.64 Å) [cuboctahedron]", "Rh": "4 Fe at 2.58 Å and 8 Cu (4 at 2.58 and 4 at 2.64 Å) [cuboctahedron]", "Cu1": "4 Rh at 2.58 Å, 4 Cu at 2.58 Å and 4 Fe at 2.64 Å [cuboctahedron]", "Cu2": "4 Fe at 2.58 Å, 4 Cu at 2.58 Å and 4 Rh at 2.64 Å [cuboctahedron]"}, "shortest_distances_of_other_pairs_Å": {"Fe–Fe": 3.74, "Rh–Rh": 3.74}, "lowest_mixture_of_other_formulas": [{"formula": "Cu", "share_of_atoms": 0.467}, {"formula": "Fe5Rh6Cu", "space_group": "Cmmm", "share_of_atoms": 0.4, "formation_energy_eV_per_atom": -0.228, "structure_is_from": "Alexandria"}, {"formula": "Fe5Rh3", "space_group": "Cmmm", "share_of_atoms": 0.133, "formation_energy_eV_per_atom": -0.212, "structure_is_from": "Alexandria"}], "energy_above_that_mixture_meV_per_atom": 89}, "run_times": {"relaxation_and_ground_state": ["The learned potential PET-OMat, first guess at the structure, which DFT may not use (4 atoms): 9 s on 4 vCPUs (AMD EPYC).", "r²SCAN single point, 10 runs: from 6 s (4 atoms, 200 k-points, spin-polarised) to 41 s (16 atoms, 243 k-points, spin-polarised, light settings) on 4 vCPUs (AMD EPYC), summing to 2.9 min.", "r²SCAN single point, 4 runs (spin-polarised, light settings): from 17 s (8 atoms, 512 k-points) to 24 s (16 atoms, 256 k-points) on 16 vCPUs (AMD EPYC), summing to 79 s.", "r²SCAN relaxation (4 atoms, 800 k-points, spin-polarised, 6 steps): 17 s on 4 vCPUs (AMD EPYC).", "r²SCAN relaxation, 2 runs (spin-polarised, 5 steps): 14 s (8 atoms, 384 k-points) and 27 s (4 atoms, 4,500 k-points) on 16 vCPUs (AMD EPYC).", "r²SCAN single point with band energies (4 atoms, 4,500 k-points, bands at 392 k-points, spin-polarised): 22 s on 16 vCPUs (AMD EPYC).", "Together these used 51 vCPU-minutes."]}}